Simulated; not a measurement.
{"formula": "SrYCuTe3", "space_group": "Cmcm", "property": "phonon spectrum", "method": {"name": "harmonic phonons by finite displacements in r²SCAN+rVV10", "program": "Our DFT code for the forces and phonopy 4.13 for the interpolation, with our own scripts for the force constants and sums", "known_error": "In our tests of r²SCAN, 11 of 136 crystals with a measured structure had an imaginary mode, and in 7 crystals whose lowest mode was at 20i to 73i cm⁻¹, VASP's lay within 9 cm⁻¹ of it."}, "notes": ["The force constants are from frozen waves at 6 distinct wavevectors, on a superlattice that is at least 8 Å across.", "The LO–TO splitting is from Born charges and ε∞ found by perturbation theory in our DFT code with r²SCAN.", "The optical frequencies at Γ are without the shift of the longitudinal modes.", "The zone's boundary is listed only where a wave doubles the cell.", "The dispersion's lines are in the reciprocal axes of the conventional cell, and run from Γ up to the wave that doubles the primitive cell. A point with * is interpolated, which is least sure for the lowest branches, and can make a real mode imaginary. At ζ = 0 the longitudinal modes have their shift for that direction. On a superlattice under 10 Å across, a low mode with * can be off by half or more, as one was in our test of HfVGe.", "A negative frequency is an imaginary one.", "Wavevectors q are in the reciprocal axes of the conventional cell. After ≡ comes the shortest equivalent one.", "The values leave out spin–orbit coupling.", "The remaining notes are on the crystal's structure and ground state.", "r²SCAN+rVV10 puts Cu's and Ag's filled d levels too high, so such a compound's gap is typically 0.6 to 1.1 eV too narrow, and can close.", "With spin–orbit coupling a gap in r²SCAN+rVV10 is usually too narrow, so it needn't be nearer the real one than the gap without."], "caution": "Some of these results are doubtful; see the notes after them.", "structure": {"cell": {"a": 4.326, "b": 14.418, "c": 11.304}, "sites": [["Sr", "4c", 0, 0.2458, 0.25], ["Y", "4a", 0, 0, 0], ["Cu", "4c", 0, 0.5297, 0.25], ["Te", "4c", 0, 0.9214, 0.25], ["Te", "8f", 0, 0.3587, 0.5659]], "relaxed_in": "r²SCAN+rVV10", "starting_structure": "a calculated one, made by putting other elements into a structure from the Materials Project or the Crystallography Open Database and relaxing it with the learned potential PET-OMat"}, "values": {"has_imaginary_modes": true, "most_imaginary_frequency_cm-1": -14, "most_imaginary_at": "q = (1, 0, 0) ≡ (0, 1, 0)", "highest_frequency_cm-1": 195, "optical_frequencies_at_gamma_cm-1": [35, 48, 50, 54, 55, 59, 61, 75, 78, 82, 85, 97, 98, 101, 102, 117, 120, 123, 127, 129, 129, 132, 132, 134, 134, 137, 140, 144, 145, 161, 171, 173, 181], "highest_longitudinal_frequency_at_gamma_cm-1": 195, "frequencies_at_zone_boundary_cm-1": {"q = (1, 0, 0) ≡ (0, 1, 0)": [-14, 39, 42, 46, 47, 50, 51, 52, 54, 60, 65, 66, 79, 97, 98, 98, 99, 105, 113, 118, 126, 130, 131, 132, 132, 135, 136, 136, 136, 140, 142, 149, 163, 171, 180, 191], "q = (0, 0, 1/2)": [16, 16, 29, 29, 44, 44, 55, 55, 69, 69, 84, 84, 87, 87, 89, 89, 101, 101, 113, 113, 127, 127, 127, 127, 131, 131, 135, 135, 142, 142, 144, 144, 175, 175, 186, 186], "q = (1, 0, 1/2) ≡ (0, 1, 1/2)": [36, 36, 43, 43, 45, 45, 50, 50, 57, 57, 81, 81, 86, 86, 88, 88, 107, 107, 109, 109, 124, 124, 131, 131, 135, 135, 135, 135, 138, 138, 143, 143, 175, 175, 186, 186], "q = (1/2, 1/2, 0)": [50, 52, 53, 54, 54, 57, 63, 65, 74, 76, 84, 85, 86, 88, 89, 104, 105, 114, 118, 120, 126, 126, 131, 134, 136, 138, 140, 141, 143, 146, 146, 148, 160, 162, 168, 177], "q = (1/2, 1/2, 1/2)": [50, 50, 56, 56, 57, 57, 69, 69, 80, 80, 85, 85, 87, 87, 90, 90, 105, 105, 120, 120, 126, 126, 130, 130, 138, 138, 139, 139, 145, 145, 147, 147, 166, 166, 172, 172]}, "dispersion_cm-1": {"(ζ, 0, 0)": {"ζ = 0": [0, 0, 0, 35, 48, 50, 54, 56, 59, 61, 75, 78, 82, 85, 97, 98, 101, 102, 117, 120, 123, 127, 129, 129, 132, 132, 134, 134, 140, 144, 145, 161, 171, 173, 181, 184], "ζ = 1/2*": [51, 53, 53, 53, 54, 59, 62, 64, 73, 74, 83, 86, 87, 88, 89, 104, 105, 115, 118, 120, 124, 129, 130, 134, 136, 139, 140, 141, 143, 145, 147, 148, 161, 162, 168, 176], "ζ = 1": [-14, 39, 42, 46, 47, 50, 51, 52, 54, 60, 65, 66, 79, 97, 98, 98, 99, 105, 113, 118, 126, 130, 131, 132, 132, 135, 136, 136, 136, 140, 142, 149, 163, 171, 180, 191]}, "(0, ζ, 0)": {"ζ = 0": [0, 0, 0, 35, 48, 50, 54, 55, 59, 61, 78, 79, 82, 85, 97, 101, 102, 105, 117, 120, 127, 129, 129, 130, 132, 132, 134, 137, 140, 141, 144, 145, 161, 171, 174, 195], "ζ = 1/2*": [3, 27, 37, 38, 46, 51, 51, 52, 53, 64, 66, 71, 81, 91, 100, 100, 102, 110, 115, 119, 122, 128, 130, 131, 132, 134, 134, 137, 138, 142, 143, 146, 163, 172, 176, 193], "ζ = 1": [-14, 39, 42, 46, 47, 50, 51, 52, 54, 60, 65, 66, 79, 97, 98, 98, 99, 105, 113, 118, 126, 130, 131, 132, 132, 135, 136, 136, 136, 140, 142, 149, 163, 171, 180, 191]}, "(0, 0, ζ)": {"ζ = 0": [0, 0, 0, 38, 48, 50, 54, 55, 59, 64, 75, 78, 82, 85, 98, 101, 102, 104, 117, 120, 123, 127, 129, 129, 132, 132, 134, 137, 140, 141, 144, 145, 171, 173, 181, 194], "ζ = 1/4*": [6, 15, 23, 34, 41, 52, 54, 56, 64, 69, 73, 81, 84, 85, 95, 97, 103, 108, 110, 116, 126, 127, 128, 128, 132, 132, 133, 137, 142, 142, 144, 145, 172, 176, 181, 192], "ζ = 1/2": [16, 16, 29, 29, 44, 44, 55, 55, 69, 69, 84, 84, 87, 87, 89, 89, 101, 101, 113, 113, 127, 127, 127, 127, 131, 131, 135, 135, 142, 142, 144, 144, 175, 175, 186, 186]}}, "density_of_states": {"bin_width_cm-1": 10, "percent_of_modes": [0, 0, 1, 2, 5, 12, 6, 5, 7, 5, 7, 7, 6, 15, 9, 3, 6, 4, 1, 0], "percent_imaginary": "<0.1"}, "mean_frequency_cm-1": null, "zero_point_energy_meV_per_atom": null, "vibrational_entropy_J_per_K_mol_atoms": null, "isochoric_heat_capacity_J_per_K_mol_atoms": null}, "ground_state": {"method": "r²SCAN+rVV10", "program": "our DFT code", "energy_above_hull_meV_per_atom": 0, "magnetic_order": "none"}, "notes_on_the_results": {"notes": ["There are imaginary modes at 1 of the 6 wavevectors that were calculated. The lowest calculated mode is 14i cm⁻¹ at the zone-boundary point q = (1, 0, 0) ≡ (0, 1, 0). It has 56% of its kinetic energy on Te, 23% on Sr and 18% on Y, and moves the atoms mostly along c. Sr moves furthest. So the crystal would probably distort at 0 K, unless zero-point motion prevents it. Heat can make such a structure stable, which harmonic phonons can't show.", "The sums over the modes don't count as values, since they need every mode to be real. With every imaginary mode taken as a real one of the same size, the sums over the zone give a mean frequency of 106 cm⁻¹, a zero-point energy of 19.8 meV per atom, and at 298 K an entropy of 44.2 and a heat capacity of 24.3 J/(K·mol of atoms)."]}, "run_times": {"this_property": ["Our DFT code, r²SCAN+rVV10 single point, 56 runs: from 14 s (12 atoms, 192 k-points) to 2.4 min (24 atoms, 96 k-points) on 16 vCPUs, summing to 71 min.", "Our DFT code, r²SCAN DFPT permittivity and Born charges with their ground state (12 atoms, 80 k-points, 240-point k-mesh for the density and further k-points of its own for the field's response): 2.4 min on 16 vCPUs (AMD EPYC).", "phonopy, phonon spectrum and thermal properties from given force constants (12 atoms): 5 s on 4 vCPUs (Intel Xeon).", "phonopy, phonon density of states from given force constants (12 atoms): 2 s on 4 vCPUs (Intel Xeon).", "phonopy, phonon dispersion from given force constants (12 atoms): 1 s on 4 vCPUs (Intel Xeon).", "Together these used 20 vCPU-hours."]}}